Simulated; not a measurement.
{"formula": "La4TeSeS2", "space_group": "P2/m", "property": "plasma frequency and Fermi velocity", "method": {"name": "r²SCAN+rVV10", "program": "The DFT code and BoltzTraP2 26.3.1", "known_error": "In our tests on 28 metals, its plasma frequencies missed the measured ones by 13% in the median and were mostly too high, most of all in the magnets Fe and FeSn, at 1.7 and 2.6 times the measured."}, "notes": ["BoltzTraP2 interpolated the bands from 1921 irreducible k-points. The sums over the Fermi surface are at 300 K, without spin–orbit coupling. The plasma frequency is Drude's, unscreened. All electrons are taken to have one mean free path λ, which isn't calculated. Correlations that make electrons heavier are left out."], "structure": {"cell": {"a": 7.414, "b": 4.263, "c": 7.512, "beta": 109.06}, "sites": [["La", "2m", 0.2513, 0, 0.7241], ["La", "2n", 0.2705, 0.5, 0.2831], ["Te", "1a", 0, 0, 0], ["Se", "1e", 0.5, 0.5, 0], ["S", "1f", 0, 0.5, 0.5], ["S", "1g", 0.5, 0, 0.5]], "relaxed_in": "r²SCAN+rVV10", "starting_structure": "a calculated one from the Alexandria database"}, "values": {"plasma_frequency_eV": 2.66, "rms_fermi_velocity_1e5_m_per_s": 4.52, "resistivity_times_mean_free_path_1e-16_ohm_m2": 33.5, "lowest_plasma_frequency_eV": 1.66, "highest_plasma_frequency_eV": 3.1, "resistivity_times_mean_free_path_along_best_axis_1e-16_ohm_m2": 25.6, "resistivity_times_mean_free_path_along_worst_axis_1e-16_ohm_m2": 74.2}, "ground_state": {"method": "r²SCAN+rVV10", "program": "dft", "energy_above_hull_meV_per_atom": 14, "magnetic_order": "none"}, "notes_on_the_results": {"notes": ["The plasma frequency is 3.10 eV along b, 2.98 at 4° from a and 1.66 at 4° from the normal to the ab plane, with a root mean square of 2.66. On their own k-mesh, these sums have 0.37 states per eV and atom at the Fermi level.", "The resistivity times λ is 25.6 × 10⁻¹⁶ Ω m² along b, 27.0 at 3° from a and 74.2 at 3° from the normal to the ab plane, with a harmonic mean of 33.5."]}, "run_times": {"this_property": ["r²SCAN+rVV10 single point with band energies, 7 runs (8 atoms, 224 k-points): from 11 s (bands at 275 k-points) to 48 s (bands at 1,921 k-points) on 16 vCPUs (AMD EPYC), summing to 2.4 min.", "BoltzTraP2, band interpolation and Boltzmann transport, 4 runs (8 atoms, 5 bands): from 2 s (100 irreducible k-points) to 15 s (1,921 irreducible k-points) on 4 vCPUs (AMD EPYC), summing to 24 s.", "Together these used 40 vCPU-minutes."]}}